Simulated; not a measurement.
{"formula": "TiOBr", "space_group": "Pmmn", "property": "refractive index and optical absorption", "method": {"name": "r²SCAN+U+rVV10 by independent particles, moved to HSE06's gap, without excitons, local fields, phonons or spin–orbit coupling", "program": "dft", "known_error": "We have no test on magnets, and in our tests on 54 other crystals with direct gaps over 1.2 eV, it missed the refractive index measured below the gap by 3% on average."}, "notes": ["In a magnet one shift for all transitions is crude, and those within an ion's own shell, which colour many such crystals, are missing. Local fields would lower the index and the absorption most for light polarised perpendicular to its layers. In our tests on four layered semiconductors, that index less the one within the layers was 0.2 to 0.6 too high, so a large birefringence may be half the real one, and a small one many times too small or of the wrong sign.", "HSE06 can hold up moments and open a false gap in a compound that is really a metal, as many with one d electron or a mixed valence are.", "The onsets share the error of HSE06's gap. In our tests on seven magnetic oxides of Ti or V, HSE06's gap was 0.9 to 2.2 eV wider than the measured one.", "The remaining notes are on the crystal's structure and ground state.", "r²SCAN+U+rVV10 can choose the wrong magnetic order, or give one to a crystal that really has none.", "A U can give moments to a compound with one d electron that really has none, as it does the metal SrVO₃, and VO₂, whose ions really pair."], "caution": "Some of these results are doubtful; see the notes after them.", "values": {"refractive_index_at_long_wavelengths": 2.05, "electronic_permittivity": 4.19, "refractive_index_at_589_nm": 2.12, "refractive_index_at_589_nm_by_polarisation": {"along a": 2.15, "along b": 2.11, "along c": 2.1}, "birefringence_at_long_wavelengths": 0.047, "birefringence_at_589_nm": 0.044, "abbe_number": null, "onset_of_direct_absorption_at_1_per_μm_eV": 2.99, "onset_above_band_gap_eV": 0.79, "onset_of_direct_absorption_at_10_per_μm_eV": 4.6, "direct_absorption_at_589_nm_per_μm": 0, "efficiency_of_an_ideal_solar_cell_0.5_μm_thick_by_direct_absorption_percent": 4.6}, "structure": {"origin_choice": 2, "cell": {"a": 3.522, "b": 3.777, "c": 8.505}, "sites": [["Ti", "2a", 0.25, 0.25, 0.1106], ["O", "2b", 0.25, 0.75, 0.0495], ["Br", "2b", 0.25, 0.75, 0.6706]], "relaxed_in": "r²SCAN+U+rVV10 (U = 1.4 eV on Ti)", "starting_structure": "a measured one from the Crystallography Open Database"}, "measured": ["The measured optical gap is about 2 eV, between 4 and 300 K, by optical transmittance, on a single crystal, taken here to be of the form with space group Pmmn (Rückamp, thesis, 2006).", "A measured optical gap includes the effect of vibrations, which usually narrow it, by as much as 1 eV in the widest gaps. The exciton's binding lowers it too, and only some calculations include that. It can lie above a calculated one where the gap is indirect or forbidden, or where it is read from a Tauc plot, which depends on the kind of transition that is assumed."], "ground_state": {"method": "r²SCAN+U+rVV10", "program": "dft", "energy_above_hull_meV_per_atom": 0, "magnetic_order": "antiferromagnetic"}, "notes_on_the_results": {"notes": ["Every transition is moved up by 0.91 eV, which makes the least direct gap 2.32 eV, as in HSE06. The band gap in HSE06 is 2.20 eV, and without phonons nothing is absorbed between the two.", "The transition across r²SCAN+U+rVV10's least direct gap is forbidden or nearly so: its Kane energy 2|p|²/m is under 0.01 eV. No transition at that point up to 3.0 eV higher has a mean Kane energy of 1 eV.", "Direct absorption that is under 1 per μm, but can still matter in a thick piece, begins at the least direct gap of 2.32 eV.", "Some polarisation reaches 1 per μm at 2.93 eV, and at 3.19 eV all of them do, a spread of 0.26 eV. By axis, it is first reached at 3.10 eV along a, 2.93 eV along b and 2.98 eV along c.", "Up to 9 eV, the mean ε₂, smoothed, has peaks of 0.76 at 3.2 eV and 6.5 at 7.3 eV.", "The mean index rises by 0.0656 from 656 to 486 nm, for an Abbe number of 17.1, which doesn't count, since the crystal absorbs at or near those wavelengths.", "Sunlight (AM1.5G) offers 10.6 mA/cm² above the band gap of 2.20 eV, of which a film 500 nm thick on a mirror, with no reflection at its front, absorbs 2.7 by direct transitions. With only the radiative loss of a perfect absorber with that gap, a film's efficiency would be 4.6%.", "The order of its spins splits polarisations that the given structure makes alike, so the spread of the onsets is unsure, and the birefringence may owe something to that order."]}, "run_times": {"this_property": ["HSE06 single point with band energies (12 atoms, 36 k-points, bands at 5 k-points, spin-polarised): 27 s on 16 vCPUs (AMD EPYC).", "r²SCAN+U+rVV10 single point with independent-particle optics, 2 runs (12 atoms, 168 k-points, spin-polarised): 20 s (1 k-point for the optics, 37 empty bands) and 5.8 min (65 empty bands) on 16 vCPUs (AMD EPYC).", "Together these used 1.8 vCPU-hours."]}}